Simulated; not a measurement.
{"molecule": "SnF3Br", "what": "The cross section and rate for the ionisation of bromotrifluorotin by electrons, with its polarisability, in the gas", "formula": "BrF3Sn", "about": "Each species is calculated as one molecule in vacuum, in its lowest form found. Molecules are chosen to fill series, and some have never been made.", "series": ["The ions of MF3Br, in the gas", "The ions of SnBrX3, in the gas", "The ions of SnF3X, in the gas", "The ions of SnFₙBr, in the gas", "The ions of SnF₄₋ₙBrₙ, in the gas"], "method": {"structure": "The lowest form found of the neutral, a singlet, from starts that the learned potential OrbMol-v2 proposed. It was relaxed in ωB97X-D3(BJ), in PySCF.", "cross_section": "The binary-encounter-Bethe (BEB) model of Kim and Rudd (Phys. Rev. A 50, 3954), a formula with no fitted constant, on the binding and kinetic energies of Hartree–Fock orbitals from PySCF 2.15.1. Those are in def2-TZVP. The level with the largest share (94%) of the orbital that ωB97X-D3(BJ)'s ion lacks is moved to ωB97M-V's vertical ionisation energy, as is any that lies above that, and the others keep Hartree–Fock's energies, which are often too deep. The rates depend strongly on those levels, so they're rougher than the peak. It's the total over all the ions that a collision gives, but leaves out excitation followed by autoionisation. Orbitals of like energies are listed together. Atoms beyond Ne have that basis uncontracted, and SBKJC core potentials, after Huo and Kim (Chem. Phys. Lett. 319, 576). Ionisation from those cores is left out.", "on_G₀W₀'s_levels": "The same sum, on ωB97X-D3(BJ)'s orbitals in that basis, with their binding energies from PySCF's G₀W₀ (density-fitted, by analytic continuation), and with no level moved. Each estimates a band of the photoelectron spectrum, without spin–orbit coupling, though beyond about 20 eV a real band often breaks up into satellites. Levels that DFT puts deeper than 40 eV only keep DFT's energies, and are marked so. A level's make-up is Löwdin's, in the free atoms' orbitals.", "dipole_and_polarisability": "ωB97M-V without its VV10 term, in PySCF, with all electrons in x2c-TZVPPall and diffuse functions. The polarisability is the electronic part alone, from the dipole in small static fields."}, "checks_against_measurements": ["On 13 measured peak cross sections of main-group molecules (etchants, CO2 and halides of Si, Ga, Ge and Sn), BEB on Hartree–Fock's levels is off by a mean of 1.54 Å² (20.6%), and it misses the limits that were set beforehand (20% in values, 50% in their differences, and 85% of those with the right sign). Its mean signed error is -9.8%, and its largest is 3.71 Å². Its differences between related molecules are 38% off, and 10 of the 11 that are clearly not zero have the right sign. On those 13, BEB on G₀W₀'s levels is off by 22.7%, and misses the limits too. On 7 more (alcohols, oxides of nitrogen and C2H2), which are too few to judge, the two are off by 12.5% and 20.6%, or 16.1% and 19.5% with a rough value for SiMe4.", "The rates, and the cross sections away from the peak, aren't checked.", "On 240 measured photoelectron bands up to 20 eV, of 50 small closed-shell molecules with no metal (matched in order), G₀W₀ is off by a mean of 0.24 eV (1.6%) and at most 1.0 eV, which passes the limit of 3% that was set beforehand. On 58 measured first bands of closed shells, many with heavy atoms, G₀W₀ is off by a mean of 0.15 eV (1.3%) and at most 0.5 eV, which passes the limit of 3% that was set beforehand. Radicals' aren't checked.", "On 16 measured polarisabilities (of hydrides, halides, three metallocenes and OsO4), ωB97M-V is off by a mean of 0.31 Å³ (3.6%), which passes the limit of 6% that was set beforehand, as do its trends. It had no case like this one, so this counts as unchecked."], "vertical_ionisation_energy_eV": {"ωB97M-V": 12.21, "PBE0-D3(BJ)": 12.21, "r²SCAN-D4": 12.12, "B2GP-PLYP-D3(BJ)": 12.25, "CCSD(T)": 12.31}, "Hartree–Fock_orbitals_[binding_eV,kinetic_eV,electrons]": [[13.1, 18.7, 4, "moved to the ionisation energy"], [14.9, 30.7, 2], [17.6, 83.4, 10], [18.5, 74.5, 6], [20.9, 59.2, 2], [29.6, 13.1, 2], [42.6, 104.1, 6], [715.5, 1013.5, 6]], "BEB_cross_section_Å²": {"15 eV": 0.603, "20 eV": 2.07, "30 eV": 4.96, "50 eV": 7.68, "70 eV": 8.58, "100 eV": 8.75, "200 eV": 7.47, "500 eV": 4.68, "1000 eV": 2.92}, "its_peak": {"eV": 90, "Å²": 8.78}, "BEB_rate_coefficient_for_Maxwellian_electrons_m³_per_s": {"kT = 2 eV": {"value": 8e-17, "with_the_methods'_highest_and_lowest_ionisation_energies": [7.5e-17, 8.4e-17]}, "kT = 3 eV": {"value": 8.9e-16, "with_the_methods'_highest_and_lowest_ionisation_energies": [8.6e-16, 9.2e-16]}, "kT = 5 eV": {"value": 7.5e-15, "with_the_methods'_highest_and_lowest_ionisation_energies": [7.3e-15, 7.7e-15]}, "kT = 10 eV": {"value": 4.8e-14, "with_the_methods'_highest_and_lowest_ionisation_energies": [4.7e-14, 4.8e-14]}}, "on_G₀W₀'s_levels": {"G₀W₀_levels_[binding_eV,kinetic_eV,electrons,make-up]": [[12.5, 20.1, 4, "95% Br 4p"], [14.1, 48.2, 2, "51% Br 4p, 43% F 2p"], [15.4, 84.5, 10, "99% F 2p"], [16.2, 61.3, 2, "70% F 2p"], [16.6, 74.6, 4, "88% F 2p"], [19.0, 53.7, 2, "58% F 2p, 24% Sn 5s"], [25.8, 13.5, 2, "86% Br 4s"], [36.6, 104.6, 6, "91% F 2s"], [673.8, 1012.9, 6, "100% F 1s", "DFT's"]], "BEB_cross_section_Å²": {"15 eV": 0.518, "20 eV": 2.48, "30 eV": 5.71, "50 eV": 8.72, "70 eV": 9.7, "100 eV": 9.85, "200 eV": 8.38, "500 eV": 5.23, "1000 eV": 3.25}, "its_peak": {"eV": 90, "Å²": 9.89}, "BEB_rate_coefficient_for_Maxwellian_electrons_m³_per_s": {"kT = 2 eV": 7.7e-17, "kT = 3 eV": 9.5e-16, "kT = 5 eV": 8.4e-15, "kT = 10 eV": 5.5e-14}, "agreement": "Its first level, at 12.53 eV, is 1% above ωB97M-V's vertical ionisation energy without its spin–orbit shift. Its peak is 13% above that on Hartree–Fock's levels, and its rate at kT = 3 eV is 7% above theirs."}, "in_ωB97M-V": {"dipole_moment_D": 2.2, "mean_polarisability_Å³": 8.18}, "atoms_in_ωB97X-D3(BJ)_Å": "Sn 0.000 0.000 0.000; F -1.271 -0.678 -1.216; F 1.661 -0.021 -0.891; F -0.432 1.813 0.288; Br 0.053 -1.251 2.035", "run_times": ["ωB97X-D3(BJ) relaxations of a neutral species, with its vibrations, and its single points in four functionals and with spin–orbit coupling, and its ions at that structure, its Hartree–Fock orbitals and its dipole in small fields, in PySCF (5 atoms): 504 s on 4 vCPUs (AMD EPYC).", "ωB97X-D3(BJ) single points of a neutral and its cation, with the neutral's Hartree–Fock orbitals and G0W0 levels, in PySCF (5 atoms): 82 s on 4 vCPUs (Intel Xeon)."]}